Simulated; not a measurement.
{"material": "amorphous Ge₃₂Sb₂₇Te₄₁", "nominal_atomic_percent": {"Ge": 32.0, "Sb": 27.0, "Te": 41.0}, "how_its_cells_were_made": "A learned potential (a NEP) cooled 6 melts of about 100 atoms (starting temperature 1200 K) at 0.7 K/ps, under 0.3 GPa, and another, PET-MAD, annealed them. VASP, in r²SCAN+rVV10 without spin, then relaxed each glass's atoms and volume at 0 K. The melts were cooled under a load, which was chosen to bring six trial glasses near their measured densities. So fast a quench leaves more disorder than a real glass has, and the composition may really crystallise or unmix.", "cell": "Number 4 of 6. One cell's values scatter about the glass's.", "atoms_in_the_cell": {"Ge": 33, "Sb": 28, "Te": 42}, "structure": {"method": "A learned potential's quench, last relaxed in r²SCAN+rVV10 by our DFT code.", "cubic_cell_side_angstrom": 14.855, "positions_angstrom": {"Ge": [[8.58, 0.42, 10.37], [1.68, 10.46, 6.64], [7.85, 11.72, 8.32], [8.82, 5.92, 7.52], [12.82, 8.18, 10.29], [11.06, 4.07, 14.2], [7.78, 12.72, 13.85], [6.91, 4.96, 0.7], [10.92, 11.48, 6.67], [11.75, 13.86, 6.61], [3.85, 4.08, 10.14], [6.79, 6.99, 14.18], [7.72, 12.36, 1.53], [9.59, 9.34, 12.4], [5.37, 8.88, 6.38], [11.37, 10.73, 13.47], [5.65, 12.27, 2.98], [5.19, 9.85, 4.06], [12.6, 10.29, 0.8], [4.62, 0.84, 0.25], [11.2, 6.18, 6.59], [9.17, 14.1, 2.48], [5.61, 12.8, 10.29], [7.7, 3.51, 7.31], [2.11, 1.22, 7.64], [11.6, 14.06, 1.83], [4.84, 6.96, 12.61], [10.64, 0.25, 8.59], [5.06, 2.0, 9.55], [4.0, 6.38, 9.07], [11.66, 4.97, 4.48], [12.7, 1.46, 12.23], [13.48, 8.89, 7.9]], "Sb": [[14.38, 3.37, 13.14], [5.64, 1.73, 2.63], [3.52, 7.37, 1.23], [12.59, 5.61, 12.55], [0.96, 7.88, 7.06], [14.25, 5.19, 3.74], [10.19, 2.65, 4.26], [1.5, 13.51, 0.67], [11.86, 8.65, 5.69], [10.22, 8.85, 9.84], [2.43, 0.56, 11.56], [3.43, 4.67, 12.71], [5.54, 14.48, 4.61], [10.18, 6.67, 2.94], [2.15, 8.24, 9.66], [14.42, 13.58, 6.92], [8.4, 14.54, 4.99], [0.19, 13.63, 11.28], [14.07, 8.03, 3.85], [11.46, 4.27, 10.23], [5.65, 5.11, 3.07], [1.35, 4.68, 5.84], [3.35, 8.97, 13.64], [6.43, 9.29, 0.56], [9.44, 4.29, 1.47], [0.56, 8.05, 13.58], [0.42, 1.6, 3.44], [0.21, 11.89, 4.66]], "Te": [[0.31, 10.44, 0.83], [10.3, 2.69, 7.16], [9.34, 7.06, 13.63], [14.63, 2.35, 6.15], [0.97, 6.21, 11.27], [9.29, 6.09, 10.18], [3.19, 13.83, 9.35], [7.85, 8.5, 7.33], [8.45, 11.73, 5.55], [13.07, 3.07, 0.74], [4.47, 6.4, 6.49], [7.22, 10.47, 12.53], [10.37, 13.19, 13.58], [1.94, 13.97, 3.84], [1.47, 2.97, 9.69], [14.76, 11.26, 8.53], [4.41, 2.47, 6.96], [6.98, 14.27, 8.38], [6.76, 7.92, 3.17], [2.78, 9.18, 3.31], [7.98, 1.12, 1.09], [7.56, 2.94, 10.06], [4.1, 10.66, 7.87], [6.43, 14.46, 12.36], [4.16, 12.5, 0.86], [8.1, 4.86, 4.54], [5.96, 7.58, 10.33], [1.17, 6.01, 0.7], [12.31, 0.34, 4.32], [13.61, 14.28, 13.63], [13.05, 0.99, 9.66], [5.81, 3.2, 13.89], [10.2, 1.96, 12.85], [13.11, 5.55, 8.3], [2.65, 3.39, 3.62], [11.79, 11.58, 2.91], [12.53, 7.67, 1.41], [13.37, 10.43, 11.81], [2.0, 1.49, 0.39], [10.41, 12.08, 9.29], [2.42, 12.65, 12.82], [9.0, 10.1, 1.4]]}}, "density": {"method": "The volume that VASP's r²SCAN+rVV10 gave after the learned potential's quench.", "known_error": "It was about 4% under the measured density in 32 chalcogenide glasses and films.", "g_per_cm3": 5.66}, "thermal_conductivity": {"method": "Calculated by the harmonic theory of Allen and Feldman, in r²SCAN+rVV10 without spin, by our plane-wave PAW DFT code. That relaxed the cell's atoms again at its volume, to 0.003 eV/Å, and found its force constants by perturbation theory, at 300 eV and Γ. They were interpolated to 4×4×4 wavevectors. The long-ranged forces of the Born charges are left out in this cell, and the levels there are smeared by 0.05 eV. A mode's diffusivity sums its couplings to the others by the heat flux, and we gave that sum's delta function a Gaussian's standard deviation of 0.29 meV, which is four spacings of the lower half of the modes. The modes have Bose–Einstein statistics, and the structure is frozen at every temperature. Anharmonicity, the long free paths of sound waves, any electrons' heat and a film's interfaces are left out.", "known_error": "It usually reads low, and it failed its check on changes. For about 35 chalcogenide glasses and films at room temperature, it gave a median of about 0.75 of the measured value, and 0.6 to 1.15 for eight in ten. Most bulk selenides read about 0.7, as did Ge₂Sb₂Te₅, the best-measured film, while one laboratory's films and two Te-rich glasses mostly read high. It followed the changes among bulk Ge–Ga–Se glasses, but among like tellurides it did worse than assuming none. Other temperatures are unchecked, and many such glasses soften or crystallise below 600 K.", "at_300_k_w_per_m_k": 0.147, "along_x_y_and_z_at_300_k_w_per_m_k": [0.144, 0.149, 0.149], "by_temperature_w_per_m_k": {"100 K": 0.138, "150 K": 0.144, "200 K": 0.146, "250 K": 0.147, "300 K": 0.147, "400 K": 0.148, "500 K": 0.148, "600 K": 0.148}, "notes_on_the_results": {"cautions": ["Its response to a field was very uneven, or off by over 10% by the program's estimate, so it was run again without the field."]}}, "run_times": ["r²SCAN+rVV10 relaxation, perturbation theory with a field and Allen–Feldman sums in our DFT code (103 atoms): 2,836 s on 16 vCPUs (AMD EPYC).", "r²SCAN+rVV10 relaxation, perturbation theory and Allen–Feldman sums in our DFT code (103 atoms): 2,813 s on 16 vCPUs (AMD EPYC)."]}